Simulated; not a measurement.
{"formula": "Au2PtIn", "space_group": "I-4m2", "property": "Mössbauer parameters", "of": {"nucleus": "197Au"}, "method": {"name": "r²SCAN", "program": "dft", "known_error": "Those of linear gold(I) were 11 to 38% too small, and those of square-planar gold(III) up to 1.9 mm/s off, most of all where the measured one is near zero."}, "notes": ["Spin–orbit coupling is left out, which can move the gradients at and beside Au, Pt and In. In our tests it moved some heavy elements' by next to nothing, and Bi's in Bi₂Se₃ by over half."], "structure": {"cell": {"a": 4.084, "c": 8.394}, "sites": [["Au", "2a", 0, 0, 0], ["Au", "2c", 0, 0.5, 0.25], ["Pt", "2b", 0, 0, 0.5], ["In", "2d", 0, 0.5, 0.75]], "relaxed_in": "r²SCAN", "starting_structure": "a calculated one from the Alexandria database"}, "values": {"sites": {"Au1": {"isomer_shift_mm_per_s": null, "quadrupole_splitting_mm_per_s": 1.25, "Vzz_1e21_V_per_m2": 11.8, "asymmetry": 0.03, "Vzz_axis": "along c"}, "Au2": {"isomer_shift_mm_per_s": null, "quadrupole_splitting_mm_per_s": -1.61, "Vzz_1e21_V_per_m2": -15.2, "asymmetry": 0.03, "Vzz_axis": "along c"}}}, "ground_state": {"method": "r²SCAN", "program": "dft", "energy_above_hull_meV_per_atom": 89, "magnetic_order": "none"}, "notes_on_the_results": {"notes": ["The parameters are for atoms at rest. Velocities are for the γ ray of 77.3 keV. The splitting has the sign of eQVzz, for the ground level's tabulated quadrupole moment Q of +547 mb (Stone, IAEA, INDC(NDS)-0833, 2021). A site's number counts its element's sites in the structure's order.", "At Au1 the isomer shift comes out as +0.06 mm/s.", "At Au2 the isomer shift comes out as +0.33 mm/s.", "By Löwdin's projections in the DFT code, Au1's d orbitals hold 9.67 electrons, and dxy + dx²−y² − (dxz + dyz)/2 − dz² is −0.01, with z along the axis of Vzz; Au2's d orbitals hold 9.71 electrons, and dxy + dx²−y² − (dxz + dyz)/2 − dz² is −0.04, with z along the axis of Vzz. These counts move charge from anions to cations, so they compare only between sites with like neighbours, and to about 0.03 electron. A positive imbalance makes Vzz more positive, but uneven p orbitals, which aren't counted, often outweigh it.", "The isomer shift is against a source in Pt, from the density at the nucleus by a straight line that is fitted to the measured shifts of 12 sites. It misses those by nearly a fifth of their range, so the shift isn't given as a value.", "The remaining notes are on the crystal's structure and ground state.", "The crystal's relaxation began in space group Imm2 with 4 atoms in the primitive cell, and ended within 0.03 Å of the higher symmetry of space group I-4m2."]}, "run_times": {"this_property": ["r²SCAN single point with electric field gradients (4 atoms, 16,000 k-points): 90 s on 16 vCPUs (Intel Xeon).", "r²SCAN single point with electric field gradients on a coarser k-mesh as a check (4 atoms, 5,488 k-points): 42 s on 4 vCPUs (Intel Xeon).", "r²SCAN single point (4 atoms, 3,072 k-points): 84 s on 16 vCPUs (Intel Xeon).", "Together these used 49 vCPU-minutes."]}}